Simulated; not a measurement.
{"formula": "LaAuIn", "space_group": "P-62m", "property": "surface energy and work function", "of": {"face": "(1 1 -2 1)", "terminations": ["half a plane of AuIn, with La at 0.51 Å beneath it as cut", "half a plane of AuIn, with 2 Au at 1.44 Å beneath it as cut"]}, "method": {"name": "r²SCAN on a slab", "program": "dft", "known_error": "In our r²SCAN tests, work functions were 0.2 eV too low on average and up to 0.7 (37 faces of 16 crystals), and five elements' mean surface energies within 21% of measurement; compounds' are untested."}, "notes": ["The surface stress is rough: in our test on one face of a metal, it went from 0.8 to 1.9 N/m with the mesh and the thickness.", "The cut leaves half of one plane on each side, and a face that ends in a whole plane can have very different values.", "The cut breaks 12.7 La–In (3.43 to 3.55 Å), 9.5 La–Au (3.19 to 3.25 Å), 7.6 Au–In (2.89 to 3.02 Å) and 1.3 In–In (3.33 Å) bonds per nm², for the two new faces together.", "The slab's two sides differ, so its energy and stress are their means, and any pair of numbers is in the order of the terminations.", "The slab is bare and stoichiometric. A learned potential (PET-OMat) chose its cut and starting positions, from which r²SCAN relaxed it, with its middle held. A reconstruction may have been missed, and no other thickness was tried.", "The values leave out spin–orbit coupling."], "caution": "The crystal's structure or ground state is in some doubt; see the notes after the results.", "values": {"mean_surface_energy_J_per_m2": 1.0, "work_function_eV": [3.49, 3.53], "mean_tensile_surface_stress_averaged_over_directions_N_per_m": 0.9, "outer_atoms_move_out_from_slab_middle_A": [{"Au": -0.24, "In": -0.1}, {"Au": -0.3, "In": -0.03}]}, "structure": {"cell": {"a": 7.835, "c": 4.305}, "sites": [["La", "3f", 0.4143, 0, 0], ["Au", "1a", 0, 0, 0], ["Au", "2d", "1/3", "2/3", 0.5], ["In", "3g", 0.7546, 0, 0.5]], "relaxed_in": "r²SCAN", "starting_structure": "a measured one from the Crystallography Open Database", "slab": {"atoms": 72, "thickness_A": 11.6, "surface_cell": {"a": 8.94, "b": 17.88, "gamma": 81.2}}}, "ground_state": {"method": "r²SCAN", "program": "dft", "energy_above_hull_meV_per_atom": 0, "magnetic_order": "none"}, "notes_on_the_results": {"notes": ["Another cut of this face gives 0.94 J/m², as the mean of its two sides.", "The remaining notes are on the crystal's structure and ground state.", "Learned potentials relaxed some other structures of this formula and put them higher, and DFT didn't calculate them, so one may still be lower."]}, "run_times": {"this_property": ["The learned potential PET-OMat, first guess at the structure, which DFT may not use (9 atoms): 14 s on 4 vCPUs (AMD EPYC).", "The learned potential PET-OMat, screening and relaxations of candidate slabs, 3 runs (at most 112 atoms): from 24 s (1 face) to 1.9 min (11 faces) on 16 vCPUs (AMD EPYC), summing to 3.0 min.", "r²SCAN relaxation in a fixed cell, 4 runs (cell with vacuum): from 37 s (27 atoms, 25 k-points, 4 steps) to 8.7 min (72 atoms, 15 k-points, 6 steps) on 16 vCPUs (AMD EPYC), summing to 12 min.", "r²SCAN single point, 5 runs: from 33 s (27 atoms, 49 k-points, cell with vacuum) to 8.7 min (72 atoms, 28 k-points, cell with vacuum) on 16 vCPUs (AMD EPYC), summing to 14 min.", "r²SCAN single point, 3 runs (9 atoms): from 47 s (784 k-points) to 2.2 min (1,127 k-points) on 4 vCPUs (AMD EPYC), summing to 5.2 min.", "Together these used 8.1 vCPU-hours.", "These runs were for 4 cuts of its faces together."]}}